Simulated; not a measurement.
{"formula": "Nb3Mn8Rh", "space_group": "P3m1", "property": "orbital make-up of the electronic states", "method": {"name": "r²SCAN, with Löwdin's projections of the states", "program": "our DFT code", "known_error": "In our tests on 61 crystals, our DFT code and VASP agreed within 0.05 eV on a centre and 1 point on a share nine times in ten, but another choice of orbitals often changes a share by 10 to 60% of itself, and typically moves a centre by 0.1 eV, or by 0.3 for an early metal's d and 0.7 for a metal's p."}, "notes": ["Our DFT code projects the states on free atoms' orbitals, made orthogonal by Löwdin's method, and our own script averages over energy, so counts and shares are approximate.", "A shell's centre is the mean energy of the middle 80% of its filled states, over all its element's atoms, and its marks are the means around their 10% and 90% points. Its count includes its share of the bonds, so a formally empty shell has one too.", "Energies are from the Fermi level, and states are counted down to −12 eV, or −17 for Nb 4d. A shell may have gaps between its marks, so its centre is a mean and needn't be a level. Weight in a distant band can pull a mark far out, and the centre too.", "Densities of states are of both spins, and are converged to about 5%, except beside narrow peaks and in dips. Those at the Fermi level are averaged over about 0.1 eV, so beside a steep edge they take in its tail.", "The rest of the states lies in shells that aren't named, such as most elements' outer s, or in no orbital, as between the atoms. Most metals' empty p shells aren't projected on, so their neighbours' counts and shares take in part of that weight.", "The remaining notes are on the crystal's structure and ground state.", "r²SCAN can give a metal moments that are too large, or that the real one lacks, and can choose the wrong order.", "r²SCAN's large moments on Mn made several metals' volumes over 5% too large in our tests."], "caution": "The crystal's structure or ground state is in some doubt; see the notes after the results.", "structure": {"cell": {"a": 5.004, "c": 7.96}, "sites": [["Nb", "1a", 0, 0, 0], ["Nb", "1a", 0, 0, 0.3577], ["Nb", "1b", "1/3", "2/3", 0.5087], ["Mn", "1c", "2/3", "1/3", 0.4319], ["Mn", "1c", "2/3", "1/3", 0.9326], ["Mn", "3d", 0.4942, 0.5058, 0.1809], ["Mn", "3d", 0.8389, 0.1611, 0.6846], ["Rh", "1b", "1/3", "2/3", 0.8663]], "relaxed_in": "r²SCAN", "starting_structure": "a calculated one from the Alexandria database"}, "values": {"filled_shells": {"Nb 4d": {"electrons_per_atom": 4.4, "centre_eV": -2.1, "lower_mark_eV": -4.5, "upper_mark_eV": -0.4}, "Mn 3d": {"electrons_per_atom": 5.7, "centre_eV": -2.99, "lower_mark_eV": -4.5, "upper_mark_eV": -1.0}, "Rh 4d": {"electrons_per_atom": 8.3, "centre_eV": -2.71, "lower_mark_eV": -4.4, "upper_mark_eV": -1.1}}, "states_at_the_fermi_level_per_eV_per_atom": 0.74, "mean_states_per_eV_per_atom_in_ranges_from_the_fermi_level": {"−1.5 to 0 eV": 0.94, "−0.3 to 0 eV": 0.64, "0 to 0.3 eV": 0.79, "0 to 1.5 eV": 1.07}, "shares_at_the_fermi_level_percent": {"Mn 3d": 50, "Nb 4d": 30, "Rh 4d": 8, "the rest": 11}, "states_at_the_fermi_level_per_eV_per_atom_of_its_element": {"Nb 4d": 0.9, "Mn 3d": 0.56, "Rh 4d": 0.71}}, "ground_state": {"method": "r²SCAN", "program": "our DFT code", "energy_above_hull_meV_per_atom": 80, "magnetic_order": "antiferromagnetic"}, "notes_on_the_results": {"notes": ["Within 1.5 eV of the Fermi level the density of states, per eV and atom and averaged over about 0.1 eV, is highest (1.32) at +0.55 eV. Within 1.5 eV of the Fermi level it is lowest (0.64) at −0.15 eV.", "The remaining notes are on the crystal's structure and ground state.", "A non-collinear magnetic order, of which none was calculated, is likely to be lower.", "In its magnetic order, a distortion strains the crystal by up to 1.3% and shifts atoms by up to 0.09 Å, which is averaged out in the structure that is given."]}, "run_times": {"this_property": ["Our DFT code, r²SCAN single point with density of states (24 atoms, 140 k-points, 936-point k-mesh for the density of states, spin-polarised): 6.2 min on 16 vCPUs (AMD EPYC)."]}}